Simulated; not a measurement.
{"material": "Ba3Ge5", "space_group": "Cmcm (63)", "method": "Plane-wave PAW DFT in our DFT code, on a perfect, fully ordered crystal, which may really be disordered, or stable only at another pressure or temperature. The main method, r²SCAN, relaxed it at 0 K within its space group, and searched its primitive cell for a lower electronic or magnetic state. Its Fermi surface is in r²SCAN, PBEsol, LAK (the meta-GGA of Lebeda, Aschebrock and Kümmel), HSE06 and r²SCAN with spin–orbit coupling, all from that structure and any moments, with no further search. Spin–orbit coupling is left out unless it's named. The interpolated bands were cut into sheets at a row of energies, for a thermal mean at 295 K, and Chambers's formula was summed over the electrons' semiclassical orbits on them, without magnetic breakdown. Except in any section on phonons, the scattering isn't calculated. Every state is assumed to have either the same mean free path λ or the same relaxation time, whose size then cancels from the weak-field Hall coefficient. In r²SCAN with spin–orbit coupling the sheets are the program's coarser ones, since the run with the usual ones failed. The Hall tensors for assumed scattering in r²SCAN with spin–orbit coupling, at 295 K, and any bands' parts of them, come instead from further runs, in which our own code summed the weak-field limit of Chambers's formula over the sheets' triangles, with no orbits. Those sheets were cut at the usual accuracy, though in r²SCAN with spin–orbit coupling without the program's optional refinement.", "definitions": "The Hall tensor R is that of E = (R B) × J, and is negative for electrons. Its mean is a third of its trace. The Hall density is 1/|eR|, from that mean, and counts the carriers only for a single round pocket. ρλ is the resistivity times an equal path, and its mean is that of the mean conductivity. The Hall mobility is the size of the mean R over the mean resistivity, so in an anisotropic metal it mixes directions. It's left out where the anisotropy is extreme, or puts it above the mobility for every choice of axes. The ballistic conductance is per area of the named plane. x lies along a, y in the plane of a and b, and z at right angles to both.", "tests": "Our tests, as shares of a Hall tensor's largest component (or of 0.5e-10 m³/C, if that is more), for assumed scattering: in the main method, finer meshes and sheets moved about 4,000 metals' tensors at 0 K by a median 0.3%, about one in 100 by over 10%, and the worst by 56%. Our own sum over the triangles stands in for the orbits where the usual sheets failed, where ρλ differs over tenfold between directions, or where the tensors at 0 and 295 K lie very far apart. In PBEsol, VASP with BoltzTraP2 repeated 131 cells of up to 8 atoms within a median 2.5% for equal paths and 5% for equal times, though a tenth were over about 20% off, and the worst 73%. The finer settings moved the mean transverse magnetoresistance at 100 T nm by a median 0.3% of itself and up to 20%, where it's over 0.001%. HSE06's k-mesh is twice as coarse as the others', and neither it nor the phonons' meshes were tested.", "lab_check": "Our Hall coefficients missed their lab check, which was fixed beforehand for equal paths. In 15 nonmagnetic compounds at room temperature, two of them silicides and none an aluminide, the main method's differed from the measured ones by a median 59%, with one sign wrong, and 5 of 14 elements' signs were wrong too. For equal times the compounds' differed by 57%, with no sign wrong. With the phonons' own scattering they differed by 39%, with no sign wrong, in the 14 that gave a value. Most of the measurements are of films or were read off figures, and three doubtful ones were left out. Other studies of three of our worst misses, which we looked for only afterwards, differ from those used by up to tenfold and lie nearer to ours, so these figures may overstate our errors up to twofold.", "series": ["The Ba–Ge system: Hall coefficients", "Crystals in Cmcm with 2+4 Ba and 2+4+4 X in the primitive cell: Hall coefficients"], "doubts": ["Some of these results are doubtful; see the notes after them."], "with_the_phonons'_scattering": "Its phonons weren't calculated, so its stability is unchecked too.", "Hall_coefficient_at_295_K_for_assumed_scattering_1e-10_m3_C": {"r²SCAN": {"equal_mean_free_paths": {"field along a": 4.05, "field along b": 4.78, "field along c": -2.11, "mean": 2.24}, "equal_relaxation_times": {"field along a": 9.78, "field along b": 7.91, "field along c": 0.417, "mean": 6.04}}, "PBEsol": {"equal_mean_free_paths": {"field along a": 2.75, "field along b": 4.47, "field along c": 0.763, "mean": 2.66}, "equal_relaxation_times": {"field along a": 10.3, "field along b": 9.53, "field along c": 3.49, "mean": 7.77}}, "LAK": {"equal_mean_free_paths": {"field along a": 3.82, "field along b": 4.76, "field along c": -2.5, "mean": 2.03}, "equal_relaxation_times": {"field along a": 9.77, "field along b": 7.42, "field along c": 0.655, "mean": 5.95}}, "HSE06": {"equal_mean_free_paths": {"field along a": 3.98, "field along b": 4.92, "field along c": -2.79, "mean": 2.04}, "equal_relaxation_times": {"field along a": 10.1, "field along b": 8.6, "field along c": 0.263, "mean": 6.31}}, "r²SCAN with spin–orbit coupling": {"equal_mean_free_paths": {"field along a": 4.4, "field along b": 5.13, "field along c": -2.38, "mean": 2.38}, "equal_relaxation_times": {"field along a": 10.4, "field along b": 8.31, "field along c": 0.62, "mean": 6.44}}}, "its_mean_for_equal_paths": {"sign": "All 5 methods with a value have it positive, though they share that assumption.", "range_across_methods_1e-10_m3_C": 0.63, "as_percent_of_their_mean_size": 28.0}, "from_that_mean": {"r²SCAN": {"sign": "as of holes", "Hall_density_1e22_per_cm3": 2.78, "Hall_density_per_atom": 0.813, "Hall_mobility_for_each_nm_of_path_cm2_V_s": 0.613}, "PBEsol": {"sign": "as of holes", "Hall_density_1e22_per_cm3": 2.35, "Hall_density_per_atom": 0.685, "Hall_mobility_for_each_nm_of_path_cm2_V_s": 0.73}, "LAK": {"sign": "as of holes", "Hall_density_1e22_per_cm3": 3.08, "Hall_density_per_atom": 0.9, "Hall_mobility_for_each_nm_of_path_cm2_V_s": 0.548}, "HSE06": {"sign": "as of holes", "Hall_density_1e22_per_cm3": 3.06, "Hall_density_per_atom": 0.895, "Hall_mobility_for_each_nm_of_path_cm2_V_s": 0.557}, "r²SCAN with spin–orbit coupling": {"sign": "as of holes", "Hall_density_1e22_per_cm3": 2.62, "Hall_density_per_atom": 0.766, "Hall_mobility_for_each_nm_of_path_cm2_V_s": 0.642}}, "by_band_in_r²SCAN_for_equal_paths": {"about": "The bands near the Fermi level, upwards in energy, but for those with next to no part. Two that a screw axis sticks together on a face of the zone count as one.", "bands": [{"percent_of_the_conductivity": 40.7, "part_of_the_mean_Hall_coefficient_1e-10_m3_C": 11.0}, {"percent_of_the_conductivity": 59.3, "part_of_the_mean_Hall_coefficient_1e-10_m3_C": -8.78}]}, "magnetoresistance": {"about": "The rise of the resistivity in a field, in % and to no finer than 0.001, for equal paths. It depends only on the field times the path. A mean is over fields and currents along x, y and z. These values have no lab check.", "transverse_mean": {"r²SCAN": {"100 T nm": 2.4, "1000 T nm": 62.0}, "PBEsol": {"100 T nm": 2.4, "1000 T nm": 58.0}, "LAK": {"100 T nm": 2.4, "1000 T nm": 62.0}, "HSE06": {"100 T nm": 2.3, "1000 T nm": 61.0}, "r²SCAN with spin–orbit coupling": {"100 T nm": 3.0, "1000 T nm": 69.0}}, "longitudinal_mean": {"r²SCAN": {"100 T nm": 1.2, "1000 T nm": 23.0}, "PBEsol": {"100 T nm": 1.2, "1000 T nm": 19.0}, "LAK": {"100 T nm": 1.2, "1000 T nm": 23.0}, "HSE06": {"100 T nm": 1.2, "1000 T nm": 23.0}, "r²SCAN with spin–orbit coupling": {"100 T nm": 1.1, "1000 T nm": 21.0}}, "in_r²SCAN_at_100_T_nm": {"field along x": {"current along x": 1.4, "current along y": 2.5, "current along z": 1.8}, "field along y": {"current along x": 1.9, "current along y": 1.2, "current along z": 2.5}, "field along z": {"current along x": 2.8, "current along y": 2.7, "current along z": 1.1}}}, "Fermi_surface": {"r²SCAN": {"rho_lambda_1e-16_ohm_m2": {"along a": 39.3, "along b": 38.9, "along c": 32.5, "mean": 36.6}, "mean_speed_1e5_m_s": 3.63, "ballistic_conductance_1e15_S_m2": {"(001)": 0.214, "(100)": 0.185, "(010)": 0.183, "(110)": 0.199, "(101)": 0.21, "(011)": 0.209, "(111)": 0.21}}, "PBEsol": {"rho_lambda_1e-16_ohm_m2": {"along a": 40.2, "along b": 38.0, "along c": 32.1, "mean": 36.5}, "mean_speed_1e5_m_s": 3.61, "ballistic_conductance_1e15_S_m2": {"(001)": 0.213, "(100)": 0.183, "(010)": 0.186, "(110)": 0.199, "(101)": 0.209, "(011)": 0.213, "(111)": 0.211}}, "LAK": {"rho_lambda_1e-16_ohm_m2": {"along a": 39.4, "along b": 39.8, "along c": 32.8, "mean": 37.0}, "mean_speed_1e5_m_s": 3.63, "ballistic_conductance_1e15_S_m2": {"(001)": 0.211, "(100)": 0.183, "(010)": 0.18, "(110)": 0.196, "(101)": 0.209, "(011)": 0.206, "(111)": 0.207}}, "HSE06": {"rho_lambda_1e-16_ohm_m2": {"along a": 39.5, "along b": 38.7, "along c": 32.5, "mean": 36.6}, "mean_speed_1e5_m_s": 4.09, "ballistic_conductance_1e15_S_m2": {"(001)": 0.213, "(100)": 0.184, "(010)": 0.184, "(110)": 0.2, "(101)": 0.21, "(011)": 0.21, "(111)": 0.209}}, "r²SCAN with spin–orbit coupling": {"rho_lambda_1e-16_ohm_m2": {"along a": 39.4, "along b": 39.1, "along c": 33.4, "mean": 37.1}, "mean_speed_1e5_m_s": 3.58, "ballistic_conductance_1e15_S_m2": {"(001)": 0.208, "(100)": 0.183, "(010)": 0.181, "(110)": 0.198, "(101)": 0.207, "(011)": 0.206, "(111)": 0.207}}}, "at_0_K": {"Hall_coefficient_1e-10_m3_C": {"r²SCAN": {"equal_mean_free_paths": {"field along a": 4.04, "field along b": 4.76, "field along c": -2.96, "mean": 1.95}, "equal_relaxation_times": {"field along a": 9.3, "field along b": 7.59, "field along c": -0.687, "mean": 5.4}}}, "largest_change_of_a_component_with_finer_meshes_and_sheets_in_r²SCAN": {"equal_mean_free_paths": {"1e-10_m3_C": 0.003, "percent_of_the_largest_component": 0.1}, "equal_relaxation_times": {"1e-10_m3_C": 0.014, "percent_of_the_largest_component": 0.2}}}, "copper_calculated_likewise": {"Hall_coefficient_at_295_K_1e-10_m3_C": {"with_the_phonons'_scattering": {"r²SCAN": -0.399, "PBEsol": -0.389, "RPBE": -0.477}, "equal_mean_free_paths": {"r²SCAN": -0.357, "PBEsol": -0.358, "LAK": -0.35, "HSE06": -0.375}, "equal_relaxation_times": {"r²SCAN": -0.452, "PBEsol": -0.453, "LAK": -0.444, "HSE06": -0.472}}, "transverse_magnetoresistance_at_100_T_nm_percent": {"r²SCAN": 0.027, "PBEsol": 0.027, "LAK": 0.027, "HSE06": 0.028}}, "structure_in_r²SCAN": {"conventional_cell": {"lengths_A": [10.3661, 8.6886, 10.3849], "angles_deg": [90.0, 90.0, 90.0]}, "primitive_vectors_A": [[5.183, -4.3443, 0.0], [5.183, 4.3443, 0.0], [0.0, 0.0, 10.3849]], "fractional_sites": [["Ba", 0.8459, 0.1541, 0.25], ["Ba", 0.1541, 0.8459, 0.75], ["Ba", 0.2893, 0.2893, 0.0], ["Ba", 0.7107, 0.7107, 0.5], ["Ba", 0.7107, 0.7107, 0.0], ["Ba", 0.2893, 0.2893, 0.5], ["Ge", 0.4282, 0.5718, 0.25], ["Ge", 0.5718, 0.4282, 0.75], ["Ge", 0.795, 0.205, 0.5731], ["Ge", 0.205, 0.795, 0.0731], ["Ge", 0.795, 0.205, 0.9269], ["Ge", 0.205, 0.795, 0.4269], ["Ge", 0.3942, 0.9629, 0.25], ["Ge", 0.6058, 0.0371, 0.75], ["Ge", 0.0371, 0.6058, 0.25], ["Ge", 0.9629, 0.3942, 0.75]]}, "notes_on_the_results": {"doubts": ["In HSE06 the program warned of a possible lower state, with a gap or unpaired spins, though true metals can get that warning too. None was searched for.", "For a field along at least one axis, the Hall coefficient's sign depends on the scattering.", "In r²SCAN its bands' parts of the mean Hall coefficient for equal paths nearly cancel, so unequal scattering could change even its sign."]}, "run_times": ["r²SCAN relaxation of the crystal, with a search for lower electronic states, in our DFT code (16 atoms): 219 s on 32 vCPUs (AMD EPYC).", "r²SCAN Fermi sheets at 295 K, with their orbits in a magnetic field, in our DFT code (16 atoms): 184 s on 16 vCPUs (Intel Xeon).", "r²SCAN Fermi sheets at 0 K, with their orbits in a magnetic field, in our DFT code, 2 runs (16 atoms): 34 to 94 s each on 16 vCPUs (AMD EPYC, Intel Xeon).", "PBEsol Fermi sheets at 295 K, with their orbits in a magnetic field, in our DFT code (16 atoms): 338 s on 16 vCPUs (Intel Xeon).", "LAK Fermi sheets at 295 K, with their orbits in a magnetic field, in our DFT code (16 atoms): 396 s on 16 vCPUs (Intel Xeon).", "HSE06 Fermi sheets at 295 K, with their orbits in a magnetic field, in our DFT code (16 atoms): 223 s on 16 vCPUs (AMD EPYC).", "r²SCAN with spin–orbit coupling Fermi sheets at 295 K, with their orbits in a magnetic field, in our DFT code, in which at least one calculation stopped for want of memory: 880 s on 16 vCPUs (Intel Xeon).", "r²SCAN with spin–orbit coupling Fermi sheets at 295 K, with their orbits in a magnetic field, in our DFT code (16 atoms): 172 s on 16 vCPUs (AMD EPYC).", "r²SCAN with spin–orbit coupling Fermi sheets at 295 K, for the sum over their triangles, in our DFT code (16 atoms): 346 s on 16 vCPUs (Intel Xeon)."]}